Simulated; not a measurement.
{"formula": "CaMgZnIn", "space_group": "F-43m", "property": "plasma frequency and Fermi velocity", "method": {"name": "r²SCAN", "program": "The DFT code and BoltzTraP2 26.3.1", "known_error": "In our tests on 28 metals, its plasma frequencies missed the measured ones by 13% in the median and were mostly too high, most of all in the magnets Fe and FeSn, at 1.7 and 2.6 times the measured."}, "notes": ["BoltzTraP2 interpolated the bands from 511 irreducible k-points. The sums over the Fermi surface are at 300 K, without spin–orbit coupling. The plasma frequency is Drude's, unscreened. All electrons are taken to have one mean free path λ, which isn't calculated. Correlations that make electrons heavier are left out."], "values": {"plasma_frequency_eV": 6.06, "rms_fermi_velocity_1e5_m_per_s": 11.1, "resistivity_times_mean_free_path_1e-16_ohm_m2": 14.9}, "structure": {"cell": {"a": 7.132}, "sites": [["Ca", "4a", 0, 0, 0], ["Mg", "4b", 0.5, 0.5, 0.5], ["Zn", "4c", 0.25, 0.25, 0.25], ["In", "4d", 0.75, 0.75, 0.75]], "relaxed_in": "r²SCAN", "starting_structure": "a calculated one from the Alexandria database"}, "ground_state": {"method": "r²SCAN", "program": "dft", "energy_above_hull_meV_per_atom": 80, "magnetic_order": "none"}, "notes_on_the_results": {"notes": ["On their own k-mesh, these sums have 0.26 states per eV and atom at the Fermi level."]}, "run_times": {"this_property": ["r²SCAN single point with band energies, 7 runs (4 atoms, 8×8×8 k-mesh): from 4 s (bands at 35 k-points) to 13 s (bands at 320 k-points) on 4 vCPUs (AMD EPYC), summing to 64 s.", "BoltzTraP2, band interpolation and Boltzmann transport, 4 runs (4 atoms, 2 bands): from 6 s (35 irreducible k-points) to 11 s (511 irreducible k-points) on 4 vCPUs (AMD EPYC), summing to 29 s.", "Together these used 6.2 vCPU-minutes."]}}